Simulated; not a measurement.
{"series": "The resistance of the (307)[010] symmetric tilt boundary in C11b conductors", "what_changes": "the conductor, and with it any crystal structure and the boundary's lowest form, such as which element lies on its plane", "about": "These values are gathered from the members' own records, and the series may have further members that aren't given here. A pair of members is compared in the methods that have both. The methods disagree on it if two put it in opposite orders, each by more than any stated margin, and it's otherwise too close to tell if one is within that margin. Signs are counted likewise. A percentage is null where the mean size is within the margin. Agreement between methods doesn't show that they're right.", "quantities": [{"quantity": "the specific resistance at 300 K, in fΩ m²", "methods_and_checks": [{"for": ["MoSi2 (C11b)"], "about": "Landauer transmission from plane-wave DFT, in r²SCAN, PBEsol and LAK (the meta-GGA of Lebeda, Aschebrock and Kümmel), across one flat, ordered boundary that r²SCAN relaxed from potentials' proposals. The resistance leaves out the perfect crystals' ballistic one. We found no usable measurement of the resistance of a boundary or fault in such a compound. On elemental metals' clean boundaries this method missed its lab check, as in earlier studies, since real polycrystals resisted up to several times as much."}, {"for": ["WSi2 (C11b)"], "about": "Landauer transmission from plane-wave DFT, in r²SCAN, PBEsol, LAK (the meta-GGA of Lebeda, Aschebrock and Kümmel) and PBEsol+SOC (with spin–orbit coupling), across one flat, ordered boundary that r²SCAN relaxed from potentials' proposals. The resistance leaves out the perfect crystals' ballistic one. We found no usable measurement of the resistance of a boundary or fault in such a compound. On elemental metals' clean boundaries this method missed its lab check, as in earlier studies, since real polycrystals resisted up to several times as much."}], "members": [{"member": "MoSi2 (C11b)", "note": "In r²SCAN, PBEsol and LAK: a crystal has few channels. In the transmission's longer slab r²SCAN leaves a force of 0.12 eV/Å on a relaxed atom.", "r²SCAN": 10.9, "PBEsol": 10.2, "LAK": 11.6}, {"member": "WSi2 (C11b)", "note": "In r²SCAN, PBEsol, LAK and PBEsol+SOC: a crystal has few channels. ", "r²SCAN": 8.01, "PBEsol": 7.28, "LAK": 8.14, "PBEsol+SOC": 7.52}], "agreement": {"margin": 0.02, "all methods": {"on_each_member's_sign": {"agree": 2, "disagree": 0}, "on_each_pair's_order": {"agree": 1, "disagree": 0}}, "PBEsol against r²SCAN": {"on_each_member's_sign": {"agree": 2, "disagree": 0}, "on_each_pair's_order": {"agree": 1, "disagree": 0}, "mean_difference": -0.715, "mean_absolute_difference_as_percent_of_the_mean_size": 7.6, "mean_absolute_difference_in_changes_between_members_as_percent_of_their_mean_size": 1.0}, "LAK against r²SCAN": {"on_each_member's_sign": {"agree": 2, "disagree": 0}, "on_each_pair's_order": {"agree": 1, "disagree": 0}, "mean_difference": 0.415, "mean_absolute_difference_as_percent_of_the_mean_size": 4.4, "mean_absolute_difference_in_changes_between_members_as_percent_of_their_mean_size": 19.7}}}]}